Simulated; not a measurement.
{"formula": "SrMg3Pd2", "space_group": "P6/mmm", "property": "optical response and colour of a metal", "method": {"name": "r²SCAN", "program": "dft", "known_error": "In our tests on 21 metals, its reflectance near 633 nm missed the measured one by 4 percentage points in the median, but by 19 to 28 in copper, TiN and AuAl₂, and in an earlier test by 38 in VN."}, "notes": ["The spectrum is that of independent particles, without local fields or spin–orbit coupling. The free electrons' damping isn't calculated, but taken as 0.1 eV. The transitions between bands are smeared by 0.1 eV, and their lifetimes, which would smooth peaks and dips, are left out.", "A reflectance is a flat surface's at normal incidence, and the colour is that of its mirror reflection in daylight. They and ε are means over polarisations. The film is free-standing and has that mean ε, and the sunlight is AM1.5G. The sphere is far smaller than the wavelength, and a value for a range is a mean over photon energy.", "The lowest plasmon is taken as the first energy at which ε₁ rises through zero with an ε₂ under 2, or under 5 if that zero is sharp. The strongest peak of energy loss can lie far higher."], "values": {"unscreened_plasma_energy_of_free_electrons_eV": 4.88, "least_unscreened_plasma_energy_over_polarisations_eV": 4.14, "polarisation_of_plasmon_and_onset": "along c", "lowest_plasmon_eV": 7.01, "interband_onset_eV": null, "reflectance_percent": {"450 nm": 46, "550 nm": 74, "633 nm": 81, "650 nm": 82}, "permittivity_at_633_nm": {"ε1": -12, "ε2": 5.3}, "interband_ε2": {"0.5 eV": 92, "0.75 eV": 40, "1 eV": 27, "1.25 eV": 16, "1.5 eV": 8.8, "2 eV": 4.7, "3 eV": 5.5, "5 eV": 2.7}, "plasmonic_quality_−ε1/ε2_at_633_nm": 2.3, "colour_CIELAB": {"L*": 89, "a*": -3, "b*": 23, "C*": 23}, "sunlight_absorbed_by_an_opaque_piece_percent": 23, "daylight_through_a_10_nm_film_percent": 55, "width_of_hyperbolic_range_eV": 0.0, "absorption_of_a_small_sphere_in_water_um2_per_um3": {"400 to 700 nm": 41, "700 to 1350 nm": 2.6}, "mean_interband_ε2_from_800_to_2500_nm": 30}, "structure": {"cell": {"a": 10.177, "c": 4.4}, "sites": [["Sr", "1a", 0, 0, 0], ["Sr", "2d", "1/3", "2/3", 0.5], ["Mg", "3f", 0.5, 0, 0], ["Mg", "6k", 0.2945, 0, 0.5], ["Pd", "6l", 0.1826, 0.3652, 0]], "relaxed_in": "r²SCAN", "starting_structure": "a calculated one from the Alexandria database"}, "ground_state": {"method": "r²SCAN", "program": "dft", "energy_above_hull_meV_per_atom": 10, "magnetic_order": "none"}, "notes_on_the_results": {"notes": ["The free electrons' plasma energy is 4.88 eV (4.1 across c and 6.1 along c). The plasmon is given for light polarised along c, where the crystal conducts best. With the transitions between bands, the lowest plasmon lies at 7.01 eV, where that polarisation's ε₁ rises through zero and ε₂, with the free electrons' part, is 1.6. By axis, the lowest plasmons are: 7.97 eV across c and 7.01 eV along c.", "Up to 8 eV, the mean ε₂ of the transitions between bands has a local peak of 5.6 at 3.1 eV. For light polarised along c, the ε₂ of the transitions between bands is already over 1 at 0.3 eV, the lowest energy that is looked at, so no onset is given. A clear window, in which it stays under 1 just above the plasmon, is looked for only where the plasmon lies under 5 eV.", "At 633 nm, depending on the polarisation, it reflects 78% across c and 87% along c, a contrast of 10 points by the unrounded values.", "Between 0.5 and 5 eV, a small sphere of it in water absorbs with its most prominent peak at 2.60 eV, where its cross-section for each volume is 72 μm² per μm³ and ε is −4.2 + 3.1i for the polarisation that absorbs most. By 5 eV that cross-section has risen further, to 140. The sphere's plasmon needs ε₁ near −3.5 and a small ε₂.", "From 7.02 eV to 7.91 eV, ε₁ is negative for one polarisation and positive for another. But to count as hyperbolic it has to be larger in size than ε₂ in both, and no such range is 0.05 eV wide. Within that stretch it comes nearest at 7.68 eV, where ε is −0.18 + 1.6i across c and 0.11 + 1.6i along c."]}, "run_times": {"this_property": ["r²SCAN single point with independent-particle optics (18 atoms, 250 k-points, 274 bands, k·p interpolation between the k-points): 4.3 min on 4 vCPUs (AMD EPYC)."]}}